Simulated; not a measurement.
{"material": "amorphous Y₀.₉Hf₀.₁O₁.₅₅ on InAs", "family": "amorphous insulators on silicon, germanium and other cubic channels", "design": {"channel": "InAs", "host": "Y", "guest": "Hf", "share": 0.1, "nitrogen": 0}, "what": "one cell of amorphous Y₀.₉Hf₀.₁O₁.₅₅", "formula": "Hf4Y36O62", "method": "Quenched from the melt with the learned potential PET-MAD, which also gave the vibrations, and relaxed with its cell in r²SCAN (our DFT code). The gap with vibrations is from one snapshot, so its difference from the gap at rest is noisy. A gap is at Γ. It passes over one filled level for every 20 anions, and up to as many empty ones that are spread over fewer than ten atoms. The optical permittivity is from r²SCAN in VASP.", "check_against_measurements": {"summary": "This method failed its check, against internal photoemission from one group on 12 channels and photoemission from seven groups on silicon. Between channels, a change in the insulator's conduction edge over the channel's valence edge was 0.68 eV off (root mean square), where 0.5 was allowed and predicting no change gives 0.70. A change of insulator was 0.69 eV off for electrons, against 0.64, and 0.87 for holes, against 0.92. Without silica, both were about twice as far off as predicting no change. Against internal photoemission, the conduction edges of insulators other than silica lay 0.5 eV too low on silicon, on average, and 0.5 eV too high on germanium. Barriers for holes were 0.7 eV too high on average, and Al₂O₃'s and HfO₂'s on silicon 0.9 to 2.3 eV too high. Nine of the alloy channels weren't compared, SiGe among them. The channel's gap, which the barrier for electrons subtracts, is unchecked, as are the density, the permittivity and the bonds.", "properties": {}}, "caveats": ["By our own rule, a cell is partly crystallised if its cations' strongest Bragg peak is over half a perfect crystal's. Glassy ones have 0.15 to 0.4 of it, and some lie between.", "The hybrid's gaps of these glasses can miss those of real films by about 2 eV either way. Silica's is 9.9 eV against a measured 8.9 (Afanas'ev and Stesmans, 2000)."], "quench_ps": 13.8, "partly_crystallised": false, "density_g_cm3": 5.204, "optical_permittivity_zz": 3.697, "gap_ev": {"r2scan": 4.075, "hse06": 5.049, "dielectric_dependent_pbe0": 5.965, "dielectric_dependent_pbe0_with_vibrations": 5.758}, "cations": {"Hf": {"anions_around": 6.0, "median_bond_angstrom": 2.095}, "Y": {"anions_around": 6.028, "median_bond_angstrom": 2.271}}, "largest_force_left_ev_angstrom": 0.029, "structure_from_learned_potential": {"lattice_angstrom": [[11.644, 0.0, 0.0], [0.0, 11.644, 0.0], [0.0, 0.0, 11.644]], "sites_fractional": [["Hf", 0.9875, 0.3485, 0.4289], ["O", 0.867, 0.4651, 0.3577], ["Y", 0.8141, 0.3713, 0.7005], ["Y", 0.6901, 0.3614, 0.3216], ["Y", 0.8874, 0.1384, 0.8783], ["O", 0.4904, 0.8694, 0.0409], ["O", 0.0058, 0.6943, 0.8559], ["Y", 0.0583, 0.8524, 0.3849], ["O", 0.8112, 0.0301, 0.4912], ["O", 0.4916, 0.0368, 0.2006], ["O", 0.0316, 0.7127, 0.5278], ["Y", 0.4424, 0.0081, 0.6526], ["O", 0.935, 0.6793, 0.1118], ["O", 0.6892, 0.6971, 0.4739], ["O", 0.8468, 0.279, 0.5127], ["Y", 0.951, 0.1108, 0.5853], ["Y", 0.1973, 0.1108, 0.415], ["Y", 0.1629, 0.967, 0.1186], ["Hf", 0.1591, 0.5883, 0.466], ["Y", 0.4394, 0.1925, 0.1102], ["O", 0.2904, 0.2947, 0.0438], ["Y", 0.4799, 0.0731, 0.3789], ["O", 0.8762, 0.7912, 0.3553], ["O", 0.428, 0.5188, 0.7663], ["Y", 0.6462, 0.6138, 0.6661], ["O", 0.7578, 0.2893, 0.8714], ["O", 0.3161, 0.0555, 0.0343], ["O", 0.6122, 0.2143, 0.4105], ["Y", 0.8603, 0.8422, 0.1702], ["Y", 0.6432, 0.9815, 0.0806], ["O", 0.6936, 0.5079, 0.1813], ["Y", 0.3514, 0.6744, 0.6971], ["Y", 0.7067, 0.8868, 0.415], ["Y", 0.4741, 0.3583, 0.6837], ["O", 0.7239, 0.7963, 0.0375], ["Y", 0.6923, 0.3554, 0.0369], ["O", 0.6101, 0.1613, 0.0246], ["Y", 0.1609, 0.9649, 0.7174], ["Y", 0.5015, 0.6795, 0.4185], ["O", 0.0278, 0.4815, 0.5321], ["Y", 0.8878, 0.5073, 0.1686], ["O", 0.5312, 0.9959, 0.8235], ["O", 0.1058, 0.1443, 0.1115], ["Y", 0.9276, 0.1359, 0.1758], ["O", 0.0015, 0.9548, 0.2238], ["O", 0.843, 0.0371, 0.0334], ["O", 0.1902, 0.579, 0.6513], ["O", 0.0868, 0.9876, 0.522], ["Y", 0.3599, 0.4027, 0.3914], ["Y", 0.0054, 0.6114, 0.6917], ["O", 0.3666, 0.7322, 0.8856], ["O", 0.328, 0.3556, 0.5673], ["O", 0.0142, 0.075, 0.7567], ["O", 0.235, 0.9579, 0.2966], ["O", 0.4769, 0.2985, 0.8658], ["Y", 0.401, 0.8589, 0.2073], ["O", 0.517, 0.5207, 0.0136], ["O", 0.1628, 0.4374, 0.3652], ["O", 0.0382, 0.2255, 0.3169], ["Y", 0.6044, 0.1679, 0.8363], ["Y", 0.5476, 0.7051, 0.9702], ["O", 0.7274, 0.9548, 0.2444], ["O", 0.6756, 0.6659, 0.8398], ["O", 0.5497, 0.1813, 0.6541], ["O", 0.9899, 0.4313, 0.7555], ["O", 0.317, 0.8649, 0.6974], ["O", 0.6451, 0.4255, 0.6485], ["O", 0.0138, 0.2485, 0.9431], ["Y", 0.8369, 0.6715, 0.9418], ["O", 0.1309, 0.6851, 0.3269], ["Y", 0.3723, 0.9333, 0.9021], ["Hf", 0.6891, 0.1446, 0.5488], ["O", 0.2294, 0.7753, 0.1131], ["Y", 0.3578, 0.4414, 0.9288], ["O", 0.5001, 0.7077, 0.6029], ["Y", 0.8617, 0.6303, 0.4568], ["O", 0.1998, 0.5499, 0.9826], ["O", 0.8536, 0.4862, 0.9844], ["O", 0.5512, 0.3341, 0.1803], ["Y", 0.1987, 0.1773, 0.9234], ["O", 0.5043, 0.8633, 0.3664], ["O", 0.535, 0.4851, 0.3668], ["Y", 0.1939, 0.5892, 0.176], ["O", 0.5911, 0.0034, 0.5243], ["O", 0.8096, 0.2949, 0.1781], ["O", 0.7893, 0.1597, 0.6984], ["O", 0.4762, 0.6808, 0.2118], ["Y", 0.1781, 0.3033, 0.1954], ["O", 0.0838, 0.244, 0.5425], ["O", 0.8304, 0.5775, 0.6385], ["Hf", 0.5121, 0.5141, 0.1859], ["O", 0.3237, 0.224, 0.3048], ["O", 0.3385, 0.4716, 0.204], ["Y", 0.1639, 0.3765, 0.6579], ["O", 0.3294, 0.5957, 0.4547], ["O", 0.2096, 0.3494, 0.8328], ["O", 0.165, 0.9179, 0.9112], ["Y", 0.1797, 0.7311, 0.9374], ["O", 0.0637, 0.4448, 0.1392], ["O", 0.2895, 0.0825, 0.7764], ["Y", 0.0455, 0.4291, 0.9368], ["O", 0.346, 0.071, 0.5072]]}, "structure_after_r2scan": {"lattice_angstrom": [[11.16, -0.318, 0.25], [-0.318, 11.55, -0.016], [0.25, -0.016, 12.161]], "sites_fractional": [["Hf", 0.9752, 0.3429, 0.4323], ["O", 0.883, 0.4659, 0.3482], ["Y", 0.8183, 0.3707, 0.6929], ["Y", 0.7009, 0.3596, 0.3206], ["Y", 0.8937, 0.1328, 0.8837], ["O", 0.5036, 0.8784, 0.0425], ["O", 0.0237, 0.7345, 0.8222], ["Y", 0.0791, 0.831, 0.3619], ["O", 0.7821, 0.0633, 0.4756], ["O", 0.5042, 0.0467, 0.2072], ["O", 0.0298, 0.6953, 0.5041], ["Y", 0.4088, 0.0144, 0.6519], ["O", 0.9819, 0.7069, 0.0631], ["O", 0.7006, 0.7349, 0.4416], ["O", 0.7983, 0.3051, 0.491], ["Y", 0.9227, 0.0749, 0.5898], ["Y", 0.1636, 0.1097, 0.4188], ["Y", 0.1712, 0.983, 0.1217], ["Hf", 0.168, 0.5686, 0.4629], ["Y", 0.4448, 0.2006, 0.1165], ["O", 0.2952, 0.3127, 0.051], ["Y", 0.4396, 0.0745, 0.3789], ["O", 0.9182, 0.7139, 0.2922], ["O", 0.4487, 0.5303, 0.7737], ["Y", 0.6291, 0.5939, 0.6903], ["O", 0.7786, 0.2861, 0.8732], ["O", 0.3304, 0.0691, 0.0314], ["O", 0.5605, 0.2439, 0.4177], ["Y", 0.8677, 0.8292, 0.1617], ["Y", 0.6541, 0.9991, 0.0875], ["O", 0.7195, 0.5116, 0.18], ["Y", 0.3472, 0.678, 0.7084], ["Y", 0.68, 0.9166, 0.4056], ["Y", 0.4364, 0.3496, 0.7014], ["O", 0.7364, 0.7793, 0.0363], ["Y", 0.7255, 0.3487, 0.0474], ["O", 0.6136, 0.1656, 0.0149], ["Y", 0.127, 0.9291, 0.7679], ["Y", 0.5038, 0.6785, 0.4224], ["O", 0.0155, 0.4634, 0.5474], ["Y", 0.9193, 0.5482, 0.1781], ["O", 0.5265, 0.0011, 0.8073], ["O", 0.0983, 0.1526, 0.1187], ["Y", 0.917, 0.1166, 0.1982], ["O", 0.0086, 0.9431, 0.2263], ["O", 0.8509, 0.0409, 0.0362], ["O", 0.1915, 0.5752, 0.6391], ["O", 0.0424, 0.9704, 0.4846], ["Y", 0.3845, 0.381, 0.4008], ["Y", 0.0042, 0.6201, 0.677], ["O", 0.3715, 0.7423, 0.8861], ["O", 0.3117, 0.3475, 0.5691], ["O", 0.9654, 0.022, 0.7537], ["O", 0.2472, 0.9623, 0.2974], ["O", 0.4522, 0.2839, 0.8731], ["Y", 0.4054, 0.8589, 0.2086], ["O", 0.5205, 0.5384, 0.0263], ["O", 0.1543, 0.4161, 0.3787], ["O", 0.0259, 0.2169, 0.3267], ["Y", 0.6029, 0.1785, 0.8274], ["Y", 0.5564, 0.7154, 0.9646], ["O", 0.752, 0.9622, 0.2395], ["O", 0.6892, 0.6681, 0.8391], ["O", 0.5207, 0.1866, 0.6602], ["O", 0.9898, 0.4543, 0.7725], ["O", 0.2865, 0.8542, 0.6936], ["O", 0.634, 0.4021, 0.6831], ["O", 0.046, 0.2397, 0.9091], ["Y", 0.8533, 0.6708, 0.9297], ["O", 0.1822, 0.6739, 0.3301], ["Y", 0.3802, 0.9354, 0.9103], ["Hf", 0.6584, 0.1746, 0.5426], ["O", 0.2438, 0.786, 0.1192], ["Y", 0.3721, 0.4535, 0.9344], ["O", 0.5049, 0.6964, 0.6033], ["Y", 0.8501, 0.6261, 0.4481], ["O", 0.2123, 0.5534, 0.9799], ["O", 0.8791, 0.4921, 0.9996], ["O", 0.566, 0.3406, 0.1761], ["Y", 0.2358, 0.1931, 0.9178], ["O", 0.4918, 0.8626, 0.3668], ["O", 0.5613, 0.4957, 0.3629], ["Y", 0.2475, 0.5957, 0.1798], ["O", 0.5573, 0.0239, 0.5132], ["O", 0.8102, 0.2733, 0.1844], ["O", 0.7695, 0.1736, 0.6822], ["O", 0.4558, 0.6734, 0.2188], ["Y", 0.178, 0.3102, 0.2056], ["O", 0.0419, 0.2299, 0.5551], ["O", 0.8179, 0.5744, 0.6287], ["Hf", 0.5331, 0.5169, 0.1914], ["O", 0.3163, 0.2153, 0.3059], ["O", 0.3552, 0.4527, 0.2259], ["Y", 0.1443, 0.3701, 0.6611], ["O", 0.3433, 0.565, 0.456], ["O", 0.2394, 0.363, 0.8137], ["O", 0.1618, 0.9195, 0.9413], ["Y", 0.1588, 0.7308, 0.9647], ["O", 0.0852, 0.4617, 0.1489], ["O", 0.2721, 0.0686, 0.7848], ["Y", 0.0568, 0.4246, 0.9413], ["O", 0.309, 0.0751, 0.5154]]}, "run_times": ["r²SCAN and HSE06 on the channel's crystal in our DFT code (8 atoms): 52 s on 16 vCPUs (AMD EPYC).", "melt, quench and vibrations of the glass with PET-MAD, 6 runs (102 atoms): 1,525 to 1,653 s each on 4 vCPUs (AMD EPYC).", "r²SCAN relaxation of the glass in our DFT code, 6 runs (102 atoms): 103 to 610 s each on 16 vCPUs (AMD EPYC, Intel Xeon).", "levels of the glass in our DFT code, once with HSE06 and twice with dielectric-dependent PBE0, 6 runs (102 atoms): 237 to 523 s each on 16 vCPUs (AMD EPYC).", "melt and quench of the insulator on the channel with PET-MAD, 10 runs (248 atoms): 1,187 to 2,760 s each on 16 vCPUs (AMD EPYC).", "r²SCAN relaxation of the stack in our DFT code, 10 runs (248 atoms): 306 to 734 s each on 16 vCPUs (AMD EPYC, Intel Xeon)."]}